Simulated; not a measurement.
{"formula": "Au2InGaTe4", "space_group": "I-4", "property": "Mössbauer parameters", "of": {"nucleus": "197Au"}, "method": {"name": "r²SCAN+rVV10", "program": "dft", "known_error": "Those of linear gold(I) were 11 to 38% too small, and those of square-planar gold(III) up to 1.9 mm/s off, most of all where the measured one is near zero."}, "notes": ["Spin–orbit coupling is left out, which can move the gradients at and beside Au, In and Te. In our tests it moved some heavy elements' by next to nothing, and Bi's in Bi₂Se₃ by over half."], "caution": "The crystal's structure or ground state is in some doubt; see the notes after the results.", "structure": {"cell": {"a": 6.31, "c": 12.518}, "sites": [["Au", "2a", 0, 0, 0], ["Au", "2c", 0, 0.5, 0.25], ["In", "2b", 0, 0, 0.5], ["Ga", "2d", 0, 0.5, 0.75], ["Te", "8g", 0.2377, 0.2486, 0.8697]], "relaxed_in": "r²SCAN+rVV10", "starting_structure": "a calculated one from the Open Quantum Materials Database"}, "values": {"sites": {"Au1": {"isomer_shift_mm_per_s": null, "quadrupole_splitting_mm_per_s": -0.1, "Vzz_1e21_V_per_m2": -0.95, "asymmetry": 0, "Vzz_axis": "along c"}, "Au2": {"isomer_shift_mm_per_s": null, "quadrupole_splitting_mm_per_s": 0.47, "Vzz_1e21_V_per_m2": 4.46, "asymmetry": 0, "Vzz_axis": "along c"}}}, "ground_state": {"method": "r²SCAN+rVV10", "program": "dft", "energy_above_hull_meV_per_atom": 41, "magnetic_order": "none"}, "notes_on_the_results": {"notes": ["The parameters are for atoms at rest. Velocities are for the γ ray of 77.3 keV. The splitting has the sign of eQVzz, for the ground level's tabulated quadrupole moment Q of +547 mb (Stone, IAEA, INDC(NDS)-0833, 2021). A site's number counts its element's sites in the structure's order.", "At Au1 the isomer shift comes out as −0.62 mm/s.", "At Au2 the isomer shift comes out as −0.72 mm/s.", "By Löwdin's projections in the DFT code, Au1's d orbitals hold 9.80 electrons, and dxy + dx²−y² − (dxz + dyz)/2 − dz² is +0.01, with z along the axis of Vzz; Au2's d orbitals hold 9.80 electrons, and dxy + dx²−y² − (dxz + dyz)/2 − dz² is 0.00, with z along the axis of Vzz. These counts move charge from anions to cations, so they compare only between sites with like neighbours, and to about 0.03 electron. A positive imbalance makes Vzz more positive, but uneven p orbitals, which aren't counted, often outweigh it.", "The isomer shift is against a source in Pt, from the density at the nucleus by a straight line that is fitted to the measured shifts of 12 sites. It misses those by nearly a fifth of their range, so the shift isn't given as a value.", "The remaining notes are on the crystal's structure and ground state.", "The ground state's bands, in r²SCAN+rVV10, touch or overlap only slightly, and that functional can close a real gap."]}, "run_times": {"this_property": ["r²SCAN+rVV10 single point with electric field gradients (8 atoms, 1,600 k-points): 2.3 min on 4 vCPUs (Intel Xeon).", "r²SCAN+rVV10 single point with electric field gradients on a coarser k-mesh as a check (8 atoms, 800 k-points): 1.9 min on 4 vCPUs (Intel Xeon).", "r²SCAN+rVV10 single point (8 atoms, 432 k-points): 25 s on 16 vCPUs (AMD EPYC).", "Together these used 23 vCPU-minutes."]}}